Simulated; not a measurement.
{"material": "amorphous SiO₂/largely crystalline HfO₂ with an oxide layer of 75% Sc and 25% La", "family": "dipole layers between amorphous silica and largely crystalline hafnia", "design": {"dopant": "La", "codopant": "Sc", "share": 75}, "added_cations_1e14_per_cm2": {"La": 1.81, "Sc": 5.44}, "method": "Learned potentials made this structure. NEP89 quenched the two films, and PET-MAD relaxed them, and then, with every mass set to 25 u, melted the middle of the stack at 5000 K, held it at 3200 K for 4.5 ps, cooled it to 1400 K in 9 ps and then to 100 K, and relaxed it. r²SCAN at 500 eV (PAW, Γ point, dipole correction) then relaxed it for up to 12 steps, towards 0.12 eV/Å. Atoms tagged 0 stayed where the potentials put them, and those tagged 2 moved as one body. The undoped stacks' and crystalline oxides' values were calculated beforehand in the DFT code, with the same PAW files. A threshold shift is the vacuum step of a blank, which is the same stack with a layer of HfO₂, less this stack's.", "check_against_measurements": "This method missed its check: for six elements, differences between mean shifts were 0.32 V off, where 0.25 was allowed and predicting no change gives 0.44. That supports a large change's direction, and not its size. The other quantities are unchecked. Measured with Sc alone, in other stacks: −0.05 V for a whole film of its oxide, with fixed charge taken out (Adachi et al., ECS Transactions 11(4), 157, 2007).", "limits": "There is no silicon channel, gate metal or fixed charge, and the layer was put at the interface by hand. The potentials have no explicit long-range electrostatics. PET-MAD's energies favour large dipoles more than r²SCAN's do, so it probably exaggerates differences between layers. The slab's free faces can set its gap. The melt's height is fixed by an assumed volume for each oxide, which the added thickness mostly repeats.", "note": "This is one small glass. Its step scatters from glass to glass by 0.6 to 1.2 V, depending on the layer, so only the mean of many is a prediction. A state's shares are as the DFT code divides it among the atoms, and another division would give other shares.", "zero_of_the_shifts": "The blank only adds HfO₂ to HfO₂, which should shift nothing, yet its vacuum step lies 0.26 ± 0.05 V from that of the stack with no layer, for an unknown cause. So the zero of these shifts is unsure by about that much, and those from the blank were mostly more negative than the measured ones.", "threshold_shift_of_all_cells_V": {"mean": -0.344, "standard_error": 0.061, "cells": 128, "mean_from_the_stack_with_no_layer": -0.079}, "r2SCAN": {"vacuum_step_hafnia_less_silica_eV": -1.978, "slab_gap_eV": 4.051, "highest_filled_state_shares": {"O": 0.94, "Si": 0.0, "Hf": 0.03, "Sc": 0.03, "La": 0.01}, "lowest_empty_state_shares": {"O": 0.45, "Si": 0.0, "Hf": 0.46, "Sc": 0.05, "La": 0.05}, "threshold_shift_V": 0.876, "largest_force_left_eV_per_angstrom": 0.387, "dopants": {"La": {"effective_coordination_number": 6.06, "oxygen_bond_angstrom": 2.426, "share_of_its_oxygens_on_Si": 0.09, "share_of_its_oxygens_on_Hf": 1.0}, "Sc": {"effective_coordination_number": 4.86, "oxygen_bond_angstrom": 2.084, "share_of_its_oxygens_on_Si": 0.32, "share_of_its_oxygens_on_Hf": 0.76}}, "Si_O_Si_bridges": 43, "oxygens_on_one_Si": 10, "O_O_bonds": 0}, "structure_from_the_learned_potentials": {"cell_angstrom": [10.5, 10.5, 29.0], "elements": "O Si O Si O O Si Si O Si O Si O O O O Si O O O O Si Si O O O Si O O O O O Si O O O O Si O O O O Si O O Si Si Si O O O Si O O Si O O O O O O Si Si O O O O O Si Si Si Si O O O O O Hf O Hf O Hf O O O O Hf O O O Hf O O O Hf Hf O O O O O Hf O O O Hf O O O O O Hf Hf Hf Hf Hf Hf O O Hf O O O O Hf Hf O Hf O O Hf O Hf O O O O Hf Hf Hf O O O O Sc Sc O O O O O La Sc Sc O O Sc O La Sc O O O O", "tags": "11000111100000111010100001100110101010001001010000001100100111111111110012121112111122121221121111122122122212211212212221221212222211112212121111111111111111111111", "positions_angstrom": [[3.789, 5.144, 12.161], [6.8, 2.036, 11.202], [5.775, 4.204, 5.602], [0.482, 7.724, 6.245], [7.397, 4.171, 7.612], [2.743, 3.788, 10.094], [5.629, 10.031, 11.139], [5.11, 5.874, 12.731], [8.178, 1.316, 11.71], [7.151, 4.893, 6.165], [1.87, 5.605, 8.48], [2.647, 4.184, 8.491], [4.549, 8.046, 6.503], [10.038, 4.964, 7.476], [6.803, 2.417, 9.636], [7.377, 5.159, 9.935], [6.477, 6.48, 9.859], [0.224, 9.252, 5.7], [7.583, 7.663, 9.769], [6.677, 8.81, 7.616], [5.496, 1.145, 11.494], [1.114, 0.074, 6.153], [10.056, 5.0, 5.845], [2.691, 8.866, 8.406], [0.391, 0.531, 7.521], [0.076, 7.37, 12.304], [2.592, 4.198, 11.669], [0.072, 7.45, 7.82], [1.223, 1.496, 5.372], [10.269, 6.023, 10.013], [0.707, 9.912, 12.743], [8.544, 4.627, 5.341], [2.856, 9.446, 9.893], [0.797, 4.043, 5.365], [0.254, 2.11, 12.093], [3.434, 2.932, 5.656], [6.858, 10.061, 10.047], [5.918, 7.465, 7.134], [4.088, 4.281, 7.755], [10.306, 6.548, 5.363], [5.279, 2.404, 14.574], [8.363, 1.619, 7.706], [0.286, 5.98, 8.501], [1.17, 4.979, 11.988], [2.669, 10.062, 6.206], [8.084, 4.399, 11.144], [9.507, 0.617, 8.329], [7.537, 9.067, 8.961], [5.611, 6.534, 8.426], [2.092, 7.518, 6.193], [8.942, 9.605, 8.433], [4.738, 3.371, 6.559], [9.185, 3.412, 10.493], [9.962, 1.049, 9.806], [7.131, 2.637, 8.096], [1.788, 3.089, 7.618], [8.95, 5.35, 12.155], [5.706, 2.26, 7.329], [6.842, 6.506, 6.197], [5.997, 4.909, 13.747], [2.353, 0.425, 10.218], [9.557, 1.932, 11.076], [6.141, 3.707, 14.869], [5.763, 6.477, 11.347], [2.548, 2.951, 12.709], [4.422, 9.355, 10.293], [4.728, 6.998, 13.829], [1.996, 8.416, 10.844], [1.273, 8.468, 12.274], [10.386, 5.918, 11.616], [1.808, 2.898, 5.981], [3.081, 8.616, 6.841], [8.967, 0.098, 20.054], [2.01, 9.058, 23.655], [9.071, 5.672, 20.043], [5.51, 9.055, 23.651], [5.447, 7.949, 19.049], [2.066, 9.2, 17.25], [7.271, 5.584, 17.947], [3.761, 2.658, 23.217], [0.434, 9.988, 18.173], [3.591, 1.23, 19.438], [0.399, 5.887, 17.669], [1.986, 5.522, 19.973], [3.763, 4.128, 21.826], [7.262, 4.126, 21.836], [5.666, 4.269, 18.294], [2.019, 6.614, 23.6], [4.023, 5.678, 17.918], [0.26, 4.13, 21.839], [7.259, 2.653, 23.222], [9.199, 1.46, 18.041], [6.98, 2.89, 18.779], [9.009, 6.614, 23.607], [3.764, 6.825, 19.516], [0.305, 1.025, 19.468], [5.452, 0.479, 19.99], [2.328, 8.005, 13.439], [3.276, 7.941, 16.179], [2.014, 3.806, 23.647], [7.264, 1.401, 21.636], [9.076, 2.033, 16.063], [3.768, 6.656, 21.641], [0.252, 1.404, 21.641], [0.565, 8.325, 15.912], [5.513, 5.245, 22.124], [0.258, 9.376, 21.842], [7.263, 6.654, 21.645], [8.943, 7.866, 18.669], [3.759, 9.376, 21.835], [9.008, 3.805, 23.655], [7.396, 6.784, 19.469], [0.317, 6.69, 19.445], [3.761, 7.907, 23.228], [3.659, 1.29, 14.978], [0.26, 7.909, 23.235], [9.01, 5.246, 22.131], [2.012, 0.094, 20.101], [5.511, 1.362, 23.587], [7.26, 7.906, 23.231], [3.759, 1.401, 21.636], [3.695, 10.25, 18.009], [7.262, 9.373, 21.837], [5.512, 6.612, 23.601], [1.651, 6.875, 14.978], [0.258, 2.658, 23.225], [5.55, 5.444, 20.008], [5.511, 10.49, 22.118], [0.262, 6.656, 21.65], [9.008, 9.057, 23.659], [2.009, 10.493, 22.124], [5.508, 3.804, 23.648], [5.44, 9.23, 17.284], [6.065, 7.708, 16.286], [9.091, 10.435, 15.822], [7.038, 10.254, 17.904], [2.008, 1.366, 23.592], [9.008, 10.493, 22.125], [7.287, 1.125, 19.447], [2.013, 5.246, 22.125], [7.706, 3.366, 15.29], [9.006, 1.363, 23.598], [1.683, 2.327, 18.957], [2.104, 7.881, 18.94], [4.387, 9.004, 13.898], [1.004, 3.457, 14.286], [4.198, 2.854, 18.429], [10.246, 3.584, 16.45], [0.258, 5.483, 14.622], [4.86, 10.207, 15.536], [5.557, 4.444, 16.22], [2.099, 4.105, 17.5], [9.031, 9.705, 17.682], [1.949, 1.064, 11.994], [2.393, 2.772, 15.51], [2.011, 0.105, 15.782], [0.316, 10.249, 14.779], [5.744, 9.272, 12.536], [9.078, 5.546, 16.295], [4.63, 6.323, 15.893], [6.935, 3.512, 11.902], [3.318, 0.274, 13.338], [10.439, 1.751, 14.633], [2.839, 5.417, 15.467]]}, "structure_after_r2SCAN": {"cell_angstrom": [10.5, 10.5, 29.0], "elements": "O Si O Si O O Si Si O Si O Si O O O O Si O O O O Si Si O O O Si O O O O O Si O O O O Si O O O O Si O O Si Si Si O O O Si O O Si O O O O O O Si Si O O O O O Si Si Si Si O O O O O Hf O Hf O Hf O O O O Hf O O O Hf O O O Hf Hf O O O O O Hf O O O Hf O O O O O Hf Hf Hf Hf Hf Hf O O Hf O O O O Hf Hf O Hf O O Hf O Hf O O O O Hf Hf Hf O O O O Sc Sc O O O O O La Sc Sc O O Sc O La Sc O O O O", "tags": "11000111100000111010100001100110101010001001010000001100100111111111110012121112111122121221121111122122122212211212212221221212222211112212121111111111111111111111", "positions_angstrom": [[3.666, 5.373, 12.014], [6.84, 2.098, 11.218], [5.775, 4.204, 5.602], [0.482, 7.724, 6.245], [7.397, 4.171, 7.612], [2.649, 3.806, 10.118], [5.68, 10.112, 11.11], [4.881, 6.285, 12.544], [8.235, 1.375, 11.69], [7.151, 4.893, 6.165], [1.87, 5.605, 8.48], [2.647, 4.184, 8.491], [4.549, 8.046, 6.503], [10.038, 4.964, 7.476], [6.813, 2.477, 9.649], [7.173, 5.192, 10.08], [6.421, 6.569, 9.851], [0.224, 9.252, 5.7], [7.615, 7.656, 9.739], [6.677, 8.81, 7.616], [5.525, 1.218, 11.462], [1.114, 0.074, 6.153], [10.056, 5.0, 5.845], [2.691, 8.866, 8.406], [0.391, 0.531, 7.521], [-0.081, 7.595, 11.978], [2.523, 4.313, 11.67], [0.072, 7.45, 7.82], [1.223, 1.496, 5.372], [10.248, 5.95, 9.993], [0.539, 10.192, 12.463], [8.544, 4.627, 5.341], [2.911, 9.541, 9.846], [0.797, 4.043, 5.365], [0.335, 2.269, 11.911], [3.434, 2.932, 5.656], [6.897, 10.097, 10.022], [5.918, 7.465, 7.134], [4.088, 4.281, 7.755], [10.306, 6.548, 5.363], [5.1, 2.965, 14.336], [8.363, 1.619, 7.706], [0.286, 5.98, 8.501], [1.088, 5.09, 12.104], [2.669, 10.062, 6.206], [8.028, 4.46, 11.198], [9.507, 0.617, 8.329], [7.537, 9.067, 8.961], [5.611, 6.534, 8.426], [2.092, 7.518, 6.193], [8.942, 9.605, 8.433], [4.738, 3.371, 6.559], [9.11, 3.506, 10.467], [9.968, 1.114, 9.77], [7.131, 2.637, 8.096], [1.788, 3.089, 7.618], [8.902, 5.45, 12.151], [5.706, 2.26, 7.329], [6.842, 6.506, 6.197], [5.921, 5.406, 13.46], [2.445, 0.557, 9.969], [9.574, 2.038, 11.005], [5.919, 4.279, 14.64], [5.551, 6.856, 11.188], [2.618, 3.072, 12.72], [4.466, 9.444, 10.285], [4.354, 7.38, 13.599], [2.064, 8.626, 10.906], [1.093, 8.692, 12.181], [10.315, 6.044, 11.592], [1.808, 2.898, 5.981], [3.081, 8.616, 6.841], [8.69, 0.76, 19.791], [1.734, 9.711, 23.356], [8.803, 6.328, 19.718], [5.234, 9.709, 23.352], [5.164, 8.595, 18.746], [1.762, 9.962, 16.944], [6.912, 6.327, 17.635], [3.485, 3.312, 22.918], [0.156, 10.618, 17.942], [3.314, 1.874, 19.192], [0.208, 6.692, 17.271], [1.685, 6.168, 19.656], [3.487, 4.781, 21.527], [6.986, 4.78, 21.536], [5.404, 4.909, 18.029], [1.743, 7.268, 23.3], [3.741, 6.303, 17.67], [-0.016, 4.784, 21.539], [6.984, 3.307, 22.922], [8.961, 2.054, 17.728], [6.742, 3.527, 18.455], [8.734, 7.267, 23.307], [3.461, 7.507, 19.219], [0.006, 1.649, 19.202], [5.202, 1.095, 19.673], [1.846, 8.282, 13.535], [2.793, 8.436, 16.149], [1.738, 4.46, 23.348], [6.988, 2.055, 21.336], [8.872, 2.652, 15.774], [3.493, 7.31, 21.342], [-0.023, 2.058, 21.341], [0.076, 9.162, 15.768], [5.237, 5.899, 21.824], [-0.018, 10.03, 21.542], [6.987, 7.308, 21.345], [8.672, 8.498, 18.352], [3.483, 10.03, 21.535], [8.732, 4.459, 23.356], [7.128, 7.462, 19.192], [0.065, 7.41, 19.125], [3.486, 8.561, 22.928], [3.411, 1.894, 14.513], [-0.016, 8.563, 22.935], [8.734, 5.9, 21.832], [1.736, 0.723, 19.82], [5.236, 2.016, 23.288], [6.985, 8.56, 22.932], [3.483, 2.055, 21.336], [3.41, 10.921, 17.746], [6.987, 10.027, 21.538], [5.236, 7.266, 23.301], [1.114, 7.443, 15.148], [-0.017, 3.312, 22.926], [5.299, 6.092, 19.724], [5.235, 11.143, 21.819], [-0.014, 7.31, 21.35], [8.732, 9.711, 23.36], [1.733, 11.147, 21.825], [5.232, 4.458, 23.348], [5.146, 9.945, 17.064], [5.462, 8.478, 15.813], [8.774, 11.136, 15.403], [6.856, 10.813, 17.594], [1.733, 2.02, 23.292], [8.733, 11.147, 21.826], [7.045, 1.732, 19.099], [1.738, 5.9, 21.826], [7.47, 3.992, 15.14], [8.731, 2.017, 23.299], [1.416, 2.926, 18.736], [1.797, 8.573, 18.752], [4.517, 9.448, 13.901], [0.87, 4.182, 14.379], [3.932, 3.546, 18.291], [10.09, 4.202, 16.244], [-0.219, 6.161, 14.447], [4.631, 10.965, 15.38], [5.256, 5.072, 15.932], [1.861, 4.712, 17.408], [8.861, 10.25, 17.194], [1.977, 1.21, 11.715], [2.267, 3.297, 15.46], [1.762, 0.688, 15.364], [0.036, 10.886, 14.364], [5.884, 9.44, 12.545], [8.687, 6.062, 16.077], [4.138, 6.867, 15.647], [6.96, 3.523, 12.008], [3.279, 0.458, 13.098], [10.271, 2.459, 14.393], [2.352, 5.898, 15.266]]}, "run_times": ["melt and quench of 2 cells with the learned potential PET-MAD, 64 runs (164 atoms): 1,986 to 5,424 s each on 4 vCPUs (AMD EPYC, Intel Xeon).", "r²SCAN relaxation, 128 runs (164 atoms): 110 to 802 s each on 16 vCPUs (AMD EPYC, Intel Xeon).", "HSE06 single point, 4 runs (164 atoms): 373 to 626 s each on 16 vCPUs (AMD EPYC, Intel Xeon)."]}